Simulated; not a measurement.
{"title": "Dissociative adsorption, on bare Ti(0001): SiH₂Cl₂ dissociates at its bond to Cl", "sort": "dissociative adsorption", "process": "Steps of this sort occur in chemical vapour and atomic layer deposition. These molecules and this surface are one of many combinations that were calculated for comparison, and need not be a working process.", "equation": "SiH₂Cl₂ → SiH₂Cl* + Cl*", "notation": "A star marks what is bound to the surface.", "surface": "bare Ti(0001)", "molecules": ["SiH₂Cl₂, dichlorosilane (DCS)"], "series": [{"series": "on several surfaces: SiH₂Cl₂ dissociates at its bond to Cl", "what_changes": "the surface", "here": "bare Ti(0001)"}], "method": {"slab": "The slab was cut from the bulk crystal, with 4 atomic layers. The lowest 2 are held at the bulk's places. The cell has r²SCAN+rVV10's own lattice constants. For this record DFT relaxed all but the 32 held atoms of the slab's 64 (Ti₆₄), in a periodic cell of 11.71 by 11.71 Å at 120° (1.19 nm²) that is 25 Å high.", "dft": "Plane-wave PAW DFT in our DFT code, with a cutoff of 510 eV (around which the plane waves fade out), a 3×3 mesh of k-points centred on Γ, Gaussian smearing of 0.2 eV and a dipole correction. Each gas is one molecule in a box, at the same cutoff. Structures were converged on r²SCAN+rVV10's own forces, to 0.03 eV/Å unless a doubt says otherwise, by our optimiser, in which a learned potential only chooses the next point. Each energy is then a single point with a search for lower electronic states, magnetic ones included. That search keeps the metal's magnetic order.", "search": "Paths were searched with the potential PET-MAD (PET-MAD-S 1.6, learned from r²SCAN without spin), with D3(BJ) added. From 6 choices of reacting atoms it relaxed 160 poses with the bonds half made, tried to climb from 25 of them to saddles, and drove the bonds from 20 other starts, and found 13 paths, repeats included. The choices were of these sorts: over one Ti atom; with the molecule's Si brought to a Ti atom bonded to nine Ti, and its Cl to a Ti atom bonded to nine Ti; with only the ligand brought to a Ti atom bonded to nine Ti. A second learned potential made 141 further searches for saddles and relaxed 200 poses of the adsorbed gas. One of the lowest paths was then tried in DFT. A lower path, or another reaction altogether, may exist. Any barrier between the gas and the path's start wasn't searched for in DFT.", "zero_point_terms": "They are harmonic, from the vibrations of 6 atoms at and around the reacting bonds, with all the others held. Each is for r²SCAN+rVV10's own states, and needn't suit a method whose value is between others.", "warnings": "The optimiser's points go through the program's interface for dynamics, which can warn of a trajectory's energy whenever the search jumps to an unrelated structure. A real change of electronic state at a given structure shows against its single point, and is then listed as a doubt."}, "known_errors": ["This sort of step missed our check against measurements. Against 10 barriers from the gas to the dissociation of H₂, CH₄ and NH₃ on elemental metals, derived from experiments, r²SCAN+rVV10 was off by 0.34 eV on average (55% of their mean size), and too low in 9. Of 24 differences over 0.3 eV between those cases, r²SCAN+rVV10 had the right sign in 24, and was off by 0.26 eV (35%) on average. Most of the references are for a rigid face, where ours relaxes. That of H₂ on Ru is on the way in from the gas, where ours is a later saddle. No precursor was checked.", "In 97 random steps of this kind, searched with one potential, a second search with twice the tries found a path more than 0.1 eV lower, or one with no barrier, in 16, where barriers averaged 0.9 eV. Three slower ones hadn't ended, and neither search can find a mechanism that wasn't among its routes.", "On our structures, mostly of non-metals, VASP's single points repeated 133 of r²SCAN+rVV10's barriers to 0.008 eV on average (1% of their mean size), and 159 reaction energies to 0.012 eV (1%). A finer k-mesh moved such values by under 0.01 eV on average (under 1%), and by 0.17 eV at most.", "Energies are electronic ones, extrapolated to no smearing, with no zero-point, thermal or entropy terms and no spin–orbit coupling. They hold for this slab and coverage, and the slab's size wasn't varied for this case."], "doubts": ["Some of these results are doubtful; see the notes after them."], "reacting_bonds": {"site_and_mechanism": "over one Ti atom (as the search began, since a pair that it drew together doesn't meet on the path)", "bonds_to_break": ["Si65–Cl69"], "pairs_that_the_search_drew_together": ["Si65–Ti57", "Cl69–Ti57"]}, "outcome": "No barrier was found along this path. DFT followed it downhill to the reacted state. It starts 0.29 eV below the reactants apart, with the gas's nearest atom 3.7 Å from one of the surface's.", "values": [{"quantity": "barrier from the path's start to its end", "definition": "No saddle was found, in r²SCAN+rVV10. The other methods didn't test that.", "eV": {"r²SCAN+rVV10": 0.0}}, {"quantity": "reaction energy, with further reactions", "definition": "The energy of the path's end less that of the reactants apart. It's negative where the step releases energy. The product is the minimum in which this path ends, and may not be the lowest. It isn't that of the equation as written, since other bonds have changed too (in the path's end, Ti49–Si65, Ti52–Si65, Ti53–Si65, Ti53–H66, Ti56–Si65, Ti56–H67, Ti57–H66, Ti57–H67 and 2 more formed, and Si65–H66 and Si65–H67 parted).", "eV": {"r²SCAN+rVV10": -5.41, "rev-vdW-DF2": -5.4, "RPBE": -4.3}, "zero_point_term_to_add_eV": {"r²SCAN+rVV10": -0.06}}], "notes": ["rev-vdW-DF2's values are less sure, since the program warned of the surface before the step and the path's end (unconfirmed state).", "In rev-vdW-DF2 the atoms' moments differ much from r²SCAN+rVV10's in the surface before the step and the path's end.", "In RPBE the atoms' moments differ much from r²SCAN+rVV10's in the surface before the step and the path's end."], "states": {"about": "All of these are r²SCAN+rVV10's, unless a key names another method. An atom's number is its place in the cell, and a bonded neighbour is any atom within about 1.3 times the sum of the covalent radii, which at a saddle can be a mere contact. Energies count from the surface before the step, with any arriving gas far away. Stiff vibrations are the harmonic ones above 1300 cm⁻¹, of the atoms around the reacting bonds alone. Bader's charges are left out where their basins were doubtful, and on a slab with covalent bonds between like atoms, where their signs can mislead. Löwdin's are on another scale, and are too positive by the electrons that their orbitals miss, as their mean shows. Atoms' moments are Hirshfeld's. Where a molecule has no bound empty level, its LUMO is a state of its box. A d band's centre is taken from 10 eV below the Fermi level to 5 eV above. The dipole is the whole cell's, and is positive where its positive end is on top.", "in_order": [{"state": "the surface before the step", "is": "a minimum", "bonded_neighbours_Å": {"Ti57": "9 Ti at 2.77 to 2.93"}, "loewdin_charges_e": {"Ti57": 0.2, "mean of all atoms": 0.18}, "moments_muB": {"cell": 0.58, "Ti57": -1.5}, "work_function_eV": 4.06, "d_band_centres_from_the_fermi_level_eV": {"Ti57": 1.01}, "cell's_moment_by_method_muB": {"r²SCAN+rVV10": 0.6, "rev-vdW-DF2": 13.9, "RPBE": 1.9}, "dipole_e_Å": 0.01}, {"state": "the arriving gas", "is": "a molecule of SiH₂Cl₂", "lengths_Å": {"Si65–Cl69": 2.04}, "stiff_vibrations_per_cm": [2266, 2280], "bonded_neighbours_Å": {"Si65": "H67 1.47, H66 1.47, Cl68 2.04, Cl69 2.04", "Cl69": "Si65 2.04"}, "bader_charges_e": {"Si65": 2.91, "Cl69": -0.78}, "loewdin_charges_e": {"Si65": 0.97, "Cl69": -0.24, "mean of all atoms": 0.07}, "homo_lumo_gap_eV": {"r²SCAN+rVV10": 7.38}}, {"state": "the path's start", "is": "no minimum, but the point from which DFT's free relaxation began, as the potential's search placed it", "energy_eV": -0.29, "lengths_Å": {"Si65–Cl69": 2.05, "Si65–Ti57": 4.27, "Cl69–Ti57": 3.69}}, {"state": "the path's end", "is": "a minimum", "energy_eV": -5.41, "lengths_Å": {"Si65–Cl69": 5.76, "Si65–Ti57": 4.3, "Cl69–Ti57": 2.54}, "bonded_neighbours_Å": {"Ti57": "H67 1.96, H66 1.96, Cl69 2.54, 9 Ti at 2.81 to 3.01", "Si65": "Cl68 2.07, Ti52 2.42, Ti53 2.55, Ti56 2.75, Ti49 2.95", "Cl69": "Ti61 2.49, Ti62 2.50, Ti57 2.54"}, "loewdin_charges_e": {"Ti57": 0.39, "Si65": -0.25, "Cl69": -0.31, "mean of all atoms": 0.16}, "moments_muB": {"cell": 5.75, "Ti57": -0.69, "Si65": 0.01, "Cl69": -0.14}, "work_function_eV": 4.61, "dipole_e_Å": -0.35, "other_bonds_since_the_reactants": "Ti49–Si65, Ti52–Si65, Ti53–Si65, Ti53–H66, Ti56–Si65, Ti56–H67, Ti57–H66, Ti57–H67 and 4 more formed, and Si65–H66 and Si65–H67 parted"}]}, "structures": {"about": "Positions in Å of the reacting groups and the atoms that hold them, with the vacuum along +z. The slab is periodic in its plane, so two bonded atoms may be printed a cell apart. The minima and saddles are r²SCAN+rVV10's.", "the path's start": "Ti49 1.47 0.85 12.97; Ti52 2.93 -1.68 12.98; Ti53 4.40 0.85 12.98; Ti56 5.86 -1.68 12.97; Ti57 7.33 0.86 12.99; Ti58 5.86 3.39 12.97; Ti60 8.79 -1.68 12.97; Ti61 -1.46 0.85 12.97; Ti62 8.79 3.39 12.96; Si65 6.83 -0.03 17.14; H66 5.49 0.41 16.75; H67 7.23 -1.31 16.53; Cl68 6.91 -0.21 19.17; Cl69 8.18 1.40 16.55", "the path's end": "Ti49 1.65 0.71 13.08; Ti52 2.81 -1.82 12.71; Ti53 4.53 0.92 12.94; Ti56 5.75 -1.57 13.11; Ti57 7.33 0.83 13.06; Ti58 5.88 3.37 12.97; Ti60 8.66 -1.69 12.97; Ti61 -1.36 0.83 13.05; Ti62 8.85 3.41 13.01; Si65 3.67 -0.72 14.69; H66 5.89 1.74 14.03; H67 7.30 -0.85 14.08; Cl68 3.66 -0.64 16.76; Cl69 8.89 1.73 14.86"}, "notes_on_the_results": {"doubts": ["This slab's lowest state is magnetic in r²SCAN+rVV10, and more weakly so in RPBE, which wasn't checked against a measurement.", "By the path's end, Ti49–Si65, Ti52–Si65, Ti53–Si65, Ti53–H66, Ti56–Si65, Ti56–H67, Ti57–H66, Ti57–H67 and 2 more formed, and Si65–H66 and Si65–H67 parted too. The equation doesn't show that, and the energies include it.", "An adsorbate that quenches this slab's large moments in r²SCAN+rVV10 pays for that, so it may bind too weakly there.", "The program warned of the electronic state or energy of the path's start (density in vacuum)."]}, "run_times": ["search for the step's paths with the learned potential PET-MAD and D3(BJ) (69 atoms): 2,668 s on 16 vCPUs (AMD EPYC).", "first guesses at the step's saddles with the learned potential PET-MAD and D3(BJ) (69 atoms): 164 s on 16 vCPUs (AMD EPYC).", "searches for saddles and their ends with a learned potential, and not DFT, 3 runs (69 atoms): 33 to 105 s each on one shared H100.", "turning groups about their bonds, with no energies: 3 s on 4 vCPUs (AMD EPYC).", "relaxations with a learned potential, and not DFT, 2 runs (69 atoms): 37 to 62 s each on one shared H100.", "checks of the proposed structures with the learned potential PET-MAD and D3(BJ) (69 atoms): 151 s on 8 vCPUs (AMD EPYC).", "r²SCAN+rVV10 relaxation in our DFT code, with the learned potential PET-MAD choosing the steps, 4 runs (64 to 69 atoms): 275 to 2,707 s each on 32 vCPUs (AMD EPYC, Intel Xeon).", "r²SCAN+rVV10 single point in our DFT code, with a search for lower electronic states, 6 runs (64 to 69 atoms): 194 to 368 s each on 32 vCPUs (AMD EPYC, Intel Xeon).", "r²SCAN+rVV10 relaxation of a molecule in our DFT code, with the learned potential PET-MAD choosing the steps (5 atoms): 16 s on 8 vCPUs (AMD EPYC).", "r²SCAN+rVV10 single point of a molecule in our DFT code, with a search for lower electronic states (5 atoms): 19 s on 8 vCPUs (AMD EPYC).", "r²SCAN+rVV10 search for saddles and their ends in our DFT code, with the learned potential PET-MAD choosing the steps (69 atoms): 2,294 s on 32 vCPUs (AMD EPYC).", "search for the lowest product with the learned potential PET-MAD and D3(BJ) (69 atoms): 218 s on 16 vCPUs (AMD EPYC).", "rev-vdW-DF2 single point of a molecule in our DFT code, with a search for lower electronic states (5 atoms): 14 s on 8 vCPUs (AMD EPYC).", "RPBE single point of a molecule in our DFT code, with a search for lower electronic states (5 atoms): 9 s on 8 vCPUs (AMD EPYC).", "rev-vdW-DF2 single point in our DFT code, with a search for lower electronic states, 2 runs (64 to 69 atoms): 604 to 643 s each on 32 vCPUs (AMD EPYC).", "RPBE single point in our DFT code, with a search for lower electronic states, 2 runs (64 to 69 atoms): 239 to 1,213 s each on 32 vCPUs (AMD EPYC, Intel Xeon).", "r²SCAN+rVV10 force constants by finite differences in our DFT code, 2 runs (64 to 69 atoms): 540 to 2,959 s each on 32 vCPUs (AMD EPYC 9755, Intel Xeon).", "r²SCAN+rVV10 force constants by finite differences in our DFT code (5 atoms): 112 s on 8 vCPUs (AMD EPYC)."]}